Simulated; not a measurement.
{"formula": "Mg2NiIn2", "space_group": "I4_1/amd", "property": "optical response and colour of a metal", "method": {"name": "r²SCAN", "program": "dft", "known_error": "In our tests on 21 metals, its reflectance near 633 nm missed the measured one by 4 percentage points in the median, but by 19 to 28 in copper, TiN and AuAl₂, and in an earlier test by 38 in VN."}, "notes": ["The spectrum is that of independent particles, without local fields or spin–orbit coupling. The free electrons' damping isn't calculated, but taken as 0.1 eV. The transitions between bands are smeared by 0.1 eV, and their lifetimes, which would smooth peaks and dips, are left out.", "A reflectance is a flat surface's at normal incidence, and the colour is that of its mirror reflection in daylight. They and ε are means over polarisations. The film is free-standing and has that mean ε, and the sunlight is AM1.5G. The sphere is far smaller than the wavelength, and a value for a range is a mean over photon energy. The dip is the lowest clear local minimum from 390 to 750 nm, and its place is only rough.", "The lowest plasmon is taken as the first energy at which ε₁ rises through zero with an ε₂ under 2, or under 5 if that zero is sharp. The strongest peak of energy loss can lie far higher. Over 8 eV ε₁ often grazes zero, so the plasmon can be many eV wide, and another zero could have counted. Its energy hasn't been tested against measurement."], "structure": {"origin_choice": 2, "cell": {"a": 4.367, "c": 21.392}, "sites": [["Mg", "8e", 0, 0.25, 0.1955], ["Ni", "4a", 0, 0.75, 0.125], ["In", "8e", 0, 0.25, 0.0571]], "relaxed_in": "r²SCAN", "starting_structure": "a calculated one from the Alexandria database"}, "values": {"unscreened_plasma_energy_of_free_electrons_eV": 6.78, "polarisation_of_plasmon_and_onset": "none, as they are those of the mean ε", "lowest_plasmon_eV": 11.71, "interband_onset_eV": null, "reflectance_percent": {"450 nm": 67, "550 nm": 67, "633 nm": 68, "650 nm": 68}, "permittivity_at_633_nm": {"ε1": -12, "ε2": 19}, "dip_in_reflectance": {"wavelength_nm": 390, "reflectance_percent": 63}, "interband_ε2": {"0.5 eV": 80, "0.75 eV": 38, "1 eV": 27, "1.25 eV": 26, "1.5 eV": 18, "2 eV": 19, "3 eV": 10, "5 eV": 3.3}, "plasmonic_quality_−ε1/ε2_at_633_nm": 0.63, "colour_CIELAB": {"L*": 86, "a*": 0, "b*": 0, "C*": 1}, "sunlight_absorbed_by_an_opaque_piece_percent": 25, "daylight_through_a_10_nm_film_percent": 22, "width_of_hyperbolic_range_eV": 0.0, "absorption_of_a_small_sphere_in_water_um2_per_um3": {"400 to 700 nm": 15, "700 to 1350 nm": 3.7}, "mean_interband_ε2_from_800_to_2500_nm": 33}, "ground_state": {"method": "r²SCAN", "program": "dft", "energy_above_hull_meV_per_atom": 63, "magnetic_order": "none"}, "notes_on_the_results": {"notes": ["With the transitions between bands, the lowest plasmon lies at 11.71 eV, where the mean ε₁ rises through zero and ε₂, with the free electrons' part, is 0.47.", "The mean ε₂ of the transitions between bands is already over 1 at 0.3 eV, the lowest energy that is looked at, so no onset is given. A clear window, in which it stays under 1 just above the plasmon, is looked for only where the plasmon lies under 5 eV.", "At 633 nm, depending on the polarisation, it reflects 66% across c and 73% along c, a contrast of 7 points.", "The absorption of a small sphere of it in water has no strong, clear peak between 0.5 and 5 eV, but rises to 139 μm² per μm³ by 5 eV. The sphere's plasmon needs ε₁ near −3.5 and a small ε₂."]}, "run_times": {"this_property": ["r²SCAN single point with independent-particle optics (10 atoms, 288 k-points, 136 bands, k·p interpolation between the k-points): 2.9 min on 4 vCPUs (Intel Xeon)."]}}